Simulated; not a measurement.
{"formula": "Hf2Ti3In", "space_group": "Pmc2_1", "property": "altermagnetism and spin splitting", "method": {"name": "r²SCAN", "program": "dft", "known_error": "Its classing of a given order agreed with a second analysis for all 137 antiferromagnets in our tests, so it is as sure as the calculated order and structure."}, "notes": ["In the calculated order, spins are parallel out to 2.88 Å, and opposed in all of the Ti1–Ti2 pairs at 2.91 Å and in all of the Ti2–Ti2 pairs at 2.94 Å. An element's sites are numbered as they come in the structure. The real crystal's pattern can be another.", "The values leave out spin–orbit coupling."], "caution": "The crystal's structure or ground state is in some doubt; see the notes after the results.", "structure": {"cell": {"a": 4.881, "b": 9.023, "c": 5.394}, "sites": [["Hf", "2a", 0, 0.0767, 0], ["Hf", "2b", 0.5, 0.2516, 0.1712], ["Ti", "2a", 0, 0.2486, 0.524], ["Ti", "2a", 0, 0.4347, 0.9651], ["Ti", "2b", 0.5, 0.0874, 0.6737], ["In", "2b", 0.5, 0.413, 0.6612]], "relaxed_in": "r²SCAN", "starting_structure": "a calculated one from the Alexandria database"}, "values": {"is_altermagnet": false, "largest_spin_moment_within_a_sphere_μB": 0.84, "best_other_order_less_best_altermagnet_meV_per_magnetic_atom": -2.6}, "ground_state": {"method": "r²SCAN", "program": "dft", "energy_above_hull_meV_per_atom": 84, "magnetic_order": "antiferromagnetic"}, "notes_on_the_results": {"notes": ["It isn't an altermagnet, since a translation takes one spin's atoms to the other's, which makes the two spins' bands the same at every k-point. Of the orders that were searched, the best altermagnet lies within 4 meV per magnetic atom of it, which is too close to rank. That compares the best order of each sort on the structure and k-points of the search's rougher runs, and so leaves out what each gains by relaxing. The two oppose about the same shares of the near pairs of spins, so a list of orders by those shares may show them as one.", "The remaining notes are on the crystal's structure and ground state.", "DFT often gives a metal weak moments that the real one lacks, so this one's may not be real."]}}